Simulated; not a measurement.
{"formula": "CsAu", "space_group": "Pm-3m", "property": "band gap under pressure", "method": {"name": "r²SCAN, from cells of slightly less and more volume with the shape and atoms relaxed, at 0 K", "program": "dft", "known_error": "In our tests of r²SCAN on nine mostly stiff crystals without moments, the gap's dE/d ln V was on average 1.0 eV from the measured one and its dE/dP 7 meV per GPa, though a soft crystal's error per GPa can be many times that."}, "notes": ["The slopes leave out spin–orbit coupling, which can change them.", "The remaining notes are on the crystal's structure and ground state.", "A real form can lie above another if it is made at high pressure or temperature. DFT can also misrank two forms, as r²SCAN puts rutile above anatase, and hcp Co above bcc.", "In an intermetallic compound, boride, carbide or silicide of a transition metal, the gap in r²SCAN can be too wide as well as too narrow."], "caution": "The crystal's structure or ground state is in some doubt; see the notes after the results.", "values": {"gap_slope_with_pressure_meV_per_GPa": -92.0, "gap_slope_with_log_volume_eV": 1.29, "least_direct_gap_slope_with_log_volume_eV": 2.71, "hydrostatic_bulk_modulus_GPa": 14.0}, "structure": {"cell": {"a": 4.274}, "sites": [["Cs", "1a", 0, 0, 0], ["Au", "1b", 0.5, 0.5, 0.5]], "relaxed_in": "r²SCAN", "starting_structure": "a measured one from the Crystallography Open Database"}, "ground_state": {"method": "r²SCAN", "program": "dft", "energy_above_hull_meV_per_atom": 6, "band_gap_eV": 1.32, "band_gap_with_spin_orbit_eV": 1.28, "magnetic_order": "none"}, "notes_on_the_results": {"notes": ["With 2% less and more volume (steps of 0.02 in ln V), and the shape and atoms relaxed, the pressure changes by +0.29 and −0.27 GPa, which is a bulk modulus of 14.0 GPa.", "The r²SCAN gap changes by −26 meV when squeezed and by +26 meV when stretched, so dE/d ln V is 1.29 eV and dE/dP is −92.0 meV per GPa.", "The least direct gap changes by −55 meV when squeezed and by +53 meV when stretched, so its dE/d ln V is 2.71 eV and its dE/dP is −193.8 meV per GPa.", "The remaining notes are on the crystal's structure and ground state.", "The crystal lies 6 meV per atom above another structure of this formula, one from Alexandria in space group Cmcm."]}, "run_times": {"this_property": ["r²SCAN relaxation in a fixed cell, 3 runs (2 atoms, 500 k-points, 1 step): 4 to 6 s each on 4 vCPUs (AMD EPYC), summing to 15 s.", "r²SCAN single point with band energies, 3 runs (2 atoms, 108 k-points, bands at 21 k-points): 5 to 6 s each on 4 vCPUs (AMD EPYC), summing to 16 s.", "Together these used 2.1 vCPU-minutes."]}}